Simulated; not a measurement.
{"formula": "YAuS2", "space_group": "Pnma", "property": "band gap", "method": {"name": "HSE06, without phonons or spin–orbit coupling, but for the values that name the coupling", "program": "dft", "known_error": "In our tests on 150 semiconductors to which it gave 1 to 4 eV, HSE06 missed the measured gap by 0.3 eV on average, and was up to about 1 eV too narrow in ionic ones."}, "notes": ["The change that spin–orbit coupling makes to the gap is from HSE06 made self-consistent with it.", "In our tests on 16 gaps under 4 eV, HSE06 with the coupling was 0.2 eV narrower than measured on average, and it can be 1 eV narrower in an ionic crystal.", "Coordinates of k are in the reciprocal axes of the conventional cell."], "structure": {"cell": {"a": 12.948, "b": 4.11, "c": 7.221}, "sites": [["Y", "4c", 0.1449, 0.25, 0.0169], ["Au", "4c", 0.3972, 0.25, 0.0233], ["S", "4c", 0.2993, 0.25, 0.7549], ["S", "4c", 0.4499, 0.25, 0.3277]], "relaxed_in": "r²SCAN", "starting_structure": "a calculated one from the Open Quantum Materials Database"}, "values": {"band_gap_eV": 3.04, "gap_type": "direct", "valence_top_at": "zone-boundary point k = (0.5, 0, 0.5)", "conduction_bottom_at": "zone-boundary point k = (0.5, 0, 0.5)", "least_direct_gap_eV": 3.04, "band_gap_with_spin_orbit_eV": 2.97, "least_direct_gap_with_spin_orbit_eV": 2.97}, "ground_state": {"method": "r²SCAN", "program": "dft", "energy_above_hull_meV_per_atom": 32, "band_gap_eV": 2.4, "band_gap_with_spin_orbit_eV": 2.32, "magnetic_order": "none"}, "notes_on_the_results": {"notes": ["The valence bands are as high at the zone-boundary point k = (0, 0, 0.5), to within 0.01 eV."]}, "run_times": {"this_property": ["HSE06 single point with band energies, 2 runs (16 atoms): 18 s (18 k-points, bands at 2 k-points) and 27 s (30 k-points, bands at 6 k-points) on 16 vCPUs (AMD EPYC).", "HSE06+SOC single point with band energies (16 atoms, 18 k-points, bands at 2 k-points): 70 s on 32 vCPUs (AMD EPYC).", "Together these used 49 vCPU-minutes."]}}